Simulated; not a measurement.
{"formula": "La3As2O7Br", "space_group": "P4_2/mnm", "property": "band gap", "method": {"name": "HSE06, without phonons or spin–orbit coupling, but for the values that name the coupling", "program": "dft", "known_error": "In our tests on crystals other than halides to which it gave 4 to 6 eV, HSE06 missed 14 measured band gaps by 0.4 eV on average, nearly always too narrow, and 28 edges of absorption by as much, either way."}, "values": {"band_gap_eV": 4.26, "gap_type": "direct", "valence_top_at": "Γ", "conduction_bottom_at": "Γ", "least_direct_gap_eV": 4.26, "band_gap_with_spin_orbit_eV": 4.27}, "structure": {"cell": {"a": 13.087, "c": 5.601}, "sites": [["La", "4f", 0.239, 0.239, 0], ["La", "8i", 0.0459, 0.6375, 0], ["As", "8i", 0.2867, 0.5288, 0], ["O", "4d", 0, 0.5, 0.25], ["O", "8i", 0.207, 0.4205, 0], ["O", "16k", 0.0931, 0.2806, 0.2645], ["Br", "4g", 0.1467, 0.8533, 0]], "relaxed_in": "r²SCAN", "starting_structure": "a calculated one from the Materials Project"}, "ground_state": {"method": "r²SCAN", "program": "dft", "energy_above_hull_meV_per_atom": 0, "band_gap_eV": 3.5, "magnetic_order": "none"}, "notes_on_the_results": {"notes": ["The gap with spin–orbit coupling is HSE06's, plus the 0.01 eV that the coupling adds to the gap in r²SCAN on this structure."]}, "run_times": {"this_property": ["HSE06 single point with band energies (52 atoms, 6 k-points, bands at 4 k-points): 36 s on 32 vCPUs (AMD EPYC).", "r²SCAN+SOC single point with band energies (52 atoms, 12 k-points, with a search for the band edges over many further k-points): 93 s on 16 vCPUs (AMD EPYC).", "Together these used 44 vCPU-minutes.", "Of these, the runs added for a study of the band edges with spin–orbit coupling (methods run: r²SCAN+SOC) used 25 vCPU-minutes.", "A calculation may also rest on runs that weren't added for it."]}}